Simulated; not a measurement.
{"formula": "Ba2Au4Zn3Ge", "space_group": "P-4m2", "property": "relaxed structure and formation energy", "method": {"name": "r²SCAN", "program": "dft", "known_error": "On alloys and other crystals with few anions or none in our tests, it missed measured formation enthalpies by 0.05 eV per atom and volumes by 1.5% on average. Its competing phases and elements may have used any of our builds. Put on one zero, their energies agreed within 0.13 meV per atom in nine of ten, but about one magnetic run in fifty ended in another state."}, "notes": ["A learned potential took the relaxation's first steps, and DFT finished it. No distortion of lower symmetry was looked for, except any that an order of spins or orbitals brings, so the crystal may be unstable against one.", "The values with spin–orbit coupling rest on a further run, with no atom moved. All the others leave it out.", "The hull is built from a list of measured and predicted phases of these elements, in the same method. Most of those were relaxed by a learned potential and then loosely by DFT, which in a few left the potential's cell as it was.", "In our tests the cohesive energies of 22 transition metals missed by 0.4 eV per atom on average, and a compound carries its elements' errors in proportion.", "The states at the Fermi level are averaged over about 0.1 eV.", "A label such as Au1 counts that element's sites, in the structure's order.", "The formation energy is relative to bcc Ba, fcc Au, hcp Zn and diamond Ge.", "Our list of phases has no other structure of this formula, so none was compared."], "values": {"formation_energy_eV_per_atom": -0.545, "energy_above_hull_meV_per_atom": 46, "cohesive_energy_eV_per_atom": 3.15, "band_gap_eV": 0.0, "states_at_fermi_level_per_eV_per_atom": 0.35, "unenhanced_sommerfeld_coefficient_mJ_per_K2_per_mol_of_atoms": 0.83, "density_g_per_cm3": 9.79, "volume_Å3_per_atom": 22.59, "magnetic_order": "none", "formation_energy_with_spin_orbit_eV_per_atom": -0.554, "band_gap_with_spin_orbit_eV": 0.0, "states_at_fermi_level_with_spin_orbit_per_eV_per_atom": 0.35, "dimensions_of_bonding": 3, "is_polar": false, "nearest_neighbours_Å": {"Au–Zn": 2.64, "Au–Ge": 2.66, "Ba–Au": 3.47}, "neighbours": {"Ba": "8 Au (4 at 3.47 and 4 at 3.57 Å), 7 Zn (2 at 3.48, 4 at 3.57 and 1 at 3.80 Å) and 2 Ge at 3.48 Å", "Au1 and Au2": "4 Zn at 2.65 Å, 4 Au at 3.32 Å and 4 Ba at 3.47 Å", "Au3": "3 Zn (1 at 2.64 and 2 at 2.66 Å), 2 Ge at 2.66 Å and 4 Ba at 3.57 Å", "Zn1": "4 Au at 2.66 Å, 4 Ge at 3.32 Å and 4 Ba at 3.48 Å", "Zn2": "5 Au (1 at 2.64 and 4 at 2.65 Å) and 5 Ba (4 at 3.57 and 1 at 3.80 Å)", "Ge": "4 Au at 2.66 Å, 4 Zn at 3.32 Å and 4 Ba at 3.48 Å"}, "lowest_mixture_of_other_formulas": [{"formula": "Ba2Au5Zn5", "space_group": "Amm2", "share_of_atoms": 0.4, "formation_energy_eV_per_atom": -0.537, "structure_is_by_analogy": true}, {"formula": "BaAu3Zn2", "space_group": "Cmcm", "share_of_atoms": 0.4, "formation_energy_eV_per_atom": -0.575, "structure_is_from": "OQMD"}, {"formula": "Ba2AuGe3", "space_group": "Fmmm", "share_of_atoms": 0.2, "formation_energy_eV_per_atom": -0.731, "structure_is_from": "OQMD"}], "energy_above_that_mixture_meV_per_atom": 46}, "structure": {"cell": {"a": 4.693, "c": 10.255}, "sites": [["Ba", "2g", 0, 0.5, 0.2492], ["Au", "1a", 0, 0, 0], ["Au", "1b", 0.5, 0.5, 0], ["Au", "2g", 0, 0.5, 0.6217], ["Zn", "1c", 0.5, 0.5, 0.5], ["Zn", "2g", 0, 0.5, 0.8791], ["Ge", "1d", 0, 0, 0.5]], "relaxed_in": "r²SCAN", "before_relaxation": {"source": "a calculated one from the Alexandria database", "space_group": "P-4m2", "cell": {"a": 4.741, "c": 10.414}, "sites": [["Ba", "2g", 0, 0.5, 0.2503], ["Au", "1a", 0, 0, 0], ["Au", "1b", 0.5, 0.5, 0], ["Au", "2g", 0, 0.5, 0.6232], ["Zn", "1c", 0.5, 0.5, 0.5], ["Zn", "2g", 0, 0.5, 0.8782], ["Ge", "1d", 0, 0, 0.5]]}}, "notes_on_the_results": {"notes": ["No lower state came from starting with parallel spins."]}, "run_times": {"relaxation_and_ground_state": ["The learned potential PET-MAD, first guess at the structure, which DFT may not use (10 atoms): 10 s on 4 vCPUs (AMD EPYC).", "r²SCAN single point, 5 runs (10 atoms): from 15 s (144 k-points, light settings) to 30 s (384 k-points) on 4 vCPUs (AMD EPYC), summing to 1.9 min.", "r²SCAN relaxation (10 atoms, 192 k-points, 4 steps): 13 s on 16 vCPUs (AMD EPYC).", "r²SCAN single point with band energies (10 atoms, 196 k-points, bands at 121 k-points): 20 s on 16 vCPUs (AMD EPYC).", "r²SCAN single point with density of states (10 atoms, 72 k-points, 576-point k-mesh for the density of states): 32 s on 4 vCPUs (AMD EPYC).", "r²SCAN+SOC single point with density of states (10 atoms, 72 k-points, 576-point k-mesh for the density of states): 35 s on 16 vCPUs (AMD EPYC).", "Together these used 29 vCPU-minutes."]}}